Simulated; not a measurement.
{"series": "Ions by the loss of Cl from CoF₃₋ₙClₙ, in the gas", "what_changes": "the number of F ligands that Cl replaces, n", "about": "These values are gathered from the members' own records, and the series may have further members that aren't given here. A pair of members is compared in the methods that have both. The methods disagree on it if two put it in opposite orders, each by more than any stated margin, and it's otherwise too close to tell if one is within that margin. Signs are counted likewise. A percentage is null where the mean size is within the margin. Agreement between methods doesn't show that they're right.", "quantities": [{"quantity": "the threshold at 0 K of dissociative attachment, with the electron on what is lost, in eV", "methods_and_checks": ["A threshold is the least energy that an electron has to bring for the parts at rest, with no barrier or resonance calculated, and a negative one means that the step gives out energy. Single points in PySCF, in a triple-zeta basis with diffuse functions (quadruple zeta for CCSD(T)), on ωB97X-D3(BJ) structures, with a shared spin–orbit shift and, unless the value is vertical, zero-point energy. A member may never have been made. Each ion has the lowest form that any start reached. Other isomers weren't searched for, and may lie lower. Thresholds of attachment aren't checked against measurements."], "members": [{"member": "e⁻ + CoF2Cl → CoF2 + Cl⁻", "ωB97M-V": -1.72, "PBE0-D3(BJ)": -1.45, "r²SCAN-D4": -0.85, "B2GP-PLYP-D3(BJ)": -1.8, "CCSD(T)": -1.52}, {"member": "e⁻ + CoFCl2 → CoFCl + Cl⁻", "ωB97M-V": -1.76, "PBE0-D3(BJ)": -1.45, "r²SCAN-D4": -0.81, "B2GP-PLYP-D3(BJ)": -1.78, "CCSD(T)": -1.52}, {"member": "e⁻ + CoCl3 → CoCl2 + Cl⁻", "ωB97M-V": -1.98, "PBE0-D3(BJ)": -1.58, "r²SCAN-D4": -1.04, "B2GP-PLYP-D3(BJ)": -1.86, "CCSD(T)": -1.7}], "agreement": {"margin": 0.05, "all methods": {"on_each_member's_sign": {"agree": 3, "disagree": 0}, "on_each_pair's_order": {"agree": 2, "disagree": 0, "too_close_to_tell": 1}}, "PBE0-D3(BJ) against ωB97M-V": {"on_each_member's_sign": {"agree": 3, "disagree": 0}, "on_each_pair's_order": {"agree": 2, "disagree": 0, "too_close_to_tell": 1}, "mean_difference": 0.327, "mean_absolute_difference_as_percent_of_the_mean_size": 17.9, "mean_absolute_difference_in_changes_between_members_as_percent_of_their_mean_size": 50.0}, "r²SCAN-D4 against ωB97M-V": {"on_each_member's_sign": {"agree": 3, "disagree": 0}, "on_each_pair's_order": {"agree": 2, "disagree": 0, "too_close_to_tell": 1}, "mean_difference": 0.92, "mean_absolute_difference_as_percent_of_the_mean_size": 50.5, "mean_absolute_difference_in_changes_between_members_as_percent_of_their_mean_size": 30.8}, "B2GP-PLYP-D3(BJ) against ωB97M-V": {"on_each_member's_sign": {"agree": 3, "disagree": 0}, "on_each_pair's_order": {"agree": 2, "disagree": 0, "too_close_to_tell": 1}, "mean_difference": 0.00667, "mean_absolute_difference_as_percent_of_the_mean_size": 4.0, "mean_absolute_difference_in_changes_between_members_as_percent_of_their_mean_size": 76.9}, "CCSD(T) against ωB97M-V": {"on_each_member's_sign": {"agree": 3, "disagree": 0}, "on_each_pair's_order": {"agree": 2, "disagree": 0, "too_close_to_tell": 1}, "mean_difference": 0.24, "mean_absolute_difference_as_percent_of_the_mean_size": 13.2, "mean_absolute_difference_in_changes_between_members_as_percent_of_their_mean_size": 30.8}}}, {"quantity": "the threshold at 0 K of dissociative ionisation, in eV", "methods_and_checks": ["A threshold is the least energy that an electron has to bring for the parts at rest, with no barrier or resonance calculated, and a negative one means that the step gives out energy. Single points in PySCF, in a triple-zeta basis with diffuse functions (quadruple zeta for CCSD(T)), on ωB97X-D3(BJ) structures, with a shared spin–orbit shift and, unless the value is vertical, zero-point energy. A member may never have been made. Each ion has the lowest form that any start reached. Other isomers weren't searched for, and may lie lower. The check that follows covers only the members that are marked as within it. On 16 measured thresholds of dissociative ionisation (of halomethanes, three hydrides and three carbonyls), ωB97M-V is off by a mean of 0.25 eV (2.1%), which passes the limit of 3% that was set beforehand, as do its trends."], "members": [{"member": "e⁻ + CoF2Cl → CoF2⁺ + Cl + 2 e⁻", "ωB97M-V": 13.12, "PBE0-D3(BJ)": 13.09, "r²SCAN-D4": 13.25, "B2GP-PLYP-D3(BJ)": 13.04, "CCSD(T)": 13.17}, {"member": "e⁻ + CoFCl2 → CoFCl⁺ + Cl + 2 e⁻", "ωB97M-V": 12.72, "PBE0-D3(BJ)": 12.66, "r²SCAN-D4": 12.82, "B2GP-PLYP-D3(BJ)": 12.61, "CCSD(T)": 12.74}, {"member": "e⁻ + CoCl3 → CoCl2⁺ + Cl + 2 e⁻", "ωB97M-V": 12.43, "PBE0-D3(BJ)": 12.33, "r²SCAN-D4": 12.49, "B2GP-PLYP-D3(BJ)": 12.27, "CCSD(T)": 12.43}], "agreement": {"margin": 0.05, "all methods": {"on_each_member's_sign": {"agree": 3, "disagree": 0}, "on_each_pair's_order": {"agree": 3, "disagree": 0}}, "PBE0-D3(BJ) against ωB97M-V": {"on_each_member's_sign": {"agree": 3, "disagree": 0}, "on_each_pair's_order": {"agree": 3, "disagree": 0}, "mean_difference": -0.0633, "mean_absolute_difference_as_percent_of_the_mean_size": 0.5, "mean_absolute_difference_in_changes_between_members_as_percent_of_their_mean_size": 10.1}, "r²SCAN-D4 against ωB97M-V": {"on_each_member's_sign": {"agree": 3, "disagree": 0}, "on_each_pair's_order": {"agree": 3, "disagree": 0}, "mean_difference": 0.0967, "mean_absolute_difference_as_percent_of_the_mean_size": 0.8, "mean_absolute_difference_in_changes_between_members_as_percent_of_their_mean_size": 10.1}, "B2GP-PLYP-D3(BJ) against ωB97M-V": {"on_each_member's_sign": {"agree": 3, "disagree": 0}, "on_each_pair's_order": {"agree": 3, "disagree": 0}, "mean_difference": -0.117, "mean_absolute_difference_as_percent_of_the_mean_size": 0.9, "mean_absolute_difference_in_changes_between_members_as_percent_of_their_mean_size": 11.6}, "CCSD(T) against ωB97M-V": {"on_each_member's_sign": {"agree": 3, "disagree": 0}, "on_each_pair's_order": {"agree": 3, "disagree": 0}, "mean_difference": 0.0233, "mean_absolute_difference_as_percent_of_the_mean_size": 0.2, "mean_absolute_difference_in_changes_between_members_as_percent_of_their_mean_size": 7.2}}}, {"quantity": "the threshold at 0 K of dissociative attachment, with the electron on what remains, in eV", "methods_and_checks": ["A threshold is the least energy that an electron has to bring for the parts at rest, with no barrier or resonance calculated, and a negative one means that the step gives out energy. Single points in PySCF, in a triple-zeta basis with diffuse functions (quadruple zeta for CCSD(T)), on ωB97X-D3(BJ) structures, with a shared spin–orbit shift and, unless the value is vertical, zero-point energy. A member may never have been made. Each ion has the lowest form that any start reached. Other isomers weren't searched for, and may lie lower. Thresholds of attachment aren't checked against measurements."], "members": [{"member": "e⁻ + CoF2Cl → CoF2⁻ + Cl", "note": "In the reference determinant of CCSD(T), CoF2⁻ is a mixture of spins (⟨S²⟩ is 2.35, against 2.00 for a pure triplet), which makes CCSD(T) and B2GP-PLYP-D3(BJ) less sure.", "ωB97M-V": -0.08, "PBE0-D3(BJ)": 0.24, "r²SCAN-D4": 0.62, "B2GP-PLYP-D3(BJ)": 0.04, "CCSD(T)": 0.12}, {"member": "e⁻ + CoFCl2 → CoFCl⁻ + Cl", "note": "In the reference determinant of CCSD(T), CoFCl⁻ is a mixture of spins (⟨S²⟩ is 2.19, against 2.00 for a pure triplet), which makes CCSD(T) and B2GP-PLYP-D3(BJ) less sure.", "ωB97M-V": -0.48, "PBE0-D3(BJ)": -0.1, "r²SCAN-D4": 0.34, "B2GP-PLYP-D3(BJ)": -0.39, "CCSD(T)": -0.26}, {"member": "e⁻ + CoCl3 → CoCl2⁻ + Cl", "note": "In the reference determinant of B2GP-PLYP-D3(BJ), CoCl2⁻ is a mixture of spins (⟨S²⟩ is 2.17, against 2.00 for a pure triplet), which makes B2GP-PLYP-D3(BJ) less sure.", "ωB97M-V": -0.92, "PBE0-D3(BJ)": -0.48, "r²SCAN-D4": 0.01, "B2GP-PLYP-D3(BJ)": -1.05, "CCSD(T)": -0.66}], "agreement": {"margin": 0.05, "all methods": {"on_each_member's_sign": {"agree": 0, "disagree": 2, "too_close_to_tell": 1}, "on_each_pair's_order": {"agree": 3, "disagree": 0}}, "PBE0-D3(BJ) against ωB97M-V": {"on_each_member's_sign": {"agree": 2, "disagree": 1}, "on_each_pair's_order": {"agree": 3, "disagree": 0}, "mean_difference": 0.38, "mean_absolute_difference_as_percent_of_the_mean_size": 77.0, "mean_absolute_difference_in_changes_between_members_as_percent_of_their_mean_size": 14.3}, "r²SCAN-D4 against ωB97M-V": {"on_each_member's_sign": {"agree": 0, "disagree": 2, "too_close_to_tell": 1}, "on_each_pair's_order": {"agree": 3, "disagree": 0}, "mean_difference": 0.817, "mean_absolute_difference_as_percent_of_the_mean_size": 165.5, "mean_absolute_difference_in_changes_between_members_as_percent_of_their_mean_size": 27.4}, "B2GP-PLYP-D3(BJ) against ωB97M-V": {"on_each_member's_sign": {"agree": 2, "disagree": 0, "too_close_to_tell": 1}, "on_each_pair's_order": {"agree": 3, "disagree": 0}, "mean_difference": 0.0267, "mean_absolute_difference_as_percent_of_the_mean_size": 23.0, "mean_absolute_difference_in_changes_between_members_as_percent_of_their_mean_size": 29.8}, "CCSD(T) against ωB97M-V": {"on_each_member's_sign": {"agree": 2, "disagree": 1}, "on_each_pair's_order": {"agree": 3, "disagree": 0}, "mean_difference": 0.227, "mean_absolute_difference_as_percent_of_the_mean_size": 45.9, "mean_absolute_difference_in_changes_between_members_as_percent_of_their_mean_size": 7.1}}}]}